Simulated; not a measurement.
{"formula": "Cu3Al", "space_group": "Pmmn", "property": "dilute substitutional solute", "of": {"solute": "Mn"}, "method": {"name": "r²SCAN supercell, relaxed in a fixed cell and corrected for its strain", "program": "dft", "known_error": "In pure non-magnetic metals, plain r²SCAN missed 22 measured heats of solution by 0.13 eV on average and up to 0.5, 32 changes of volume by 0.6 Å³ and up to 3.8, with transition metals' the worst, and 18 bindings with a vacancy by 0.07 eV and up to 0.2, and all three heats at saturation were 0.3 to 0.7 eV too high; no compound was checked."}, "notes": ["One atom of Mn took the place of one of Al or Cu in a supercell of 64 atoms that repeats every 9.8 Å, and the atoms were relaxed in the fixed cell. Each of three unlike sites was calculated.", "An element's sites are numbered in the order in which the structure lists them."], "values": {"replaces": "Al", "heat_of_solution_from_its_element_eV": 0.08, "chemical_potential_of_the_replaced_atom_for_that_heat_from_its_element_eV": -0.69, "heat_of_solution_at_saturation_eV": 0.27, "change_of_volume_Å3_per_solute_atom": 1.0, "solute_moment_μB": 3.9}, "structure": {"origin_choice": 2, "cell": {"a": 4.189, "b": 5.119, "c": 4.492}, "sites": [["Cu", "2a", 0.25, 0.25, 0.1661], ["Cu", "4e", 0.25, 0.0009, 0.6627], ["Al", "2b", 0.25, 0.75, 0.1632]], "relaxed_in": "r²SCAN", "starting_structure": "a calculated one from the Materials Project"}, "ground_state": {"method": "r²SCAN", "program": "dft", "energy_above_hull_meV_per_atom": 0, "magnetic_order": "none"}, "notes_on_the_results": {"notes": ["Its heat of solution on Al is 0.08 eV, counted from antiferromagnetic δ-Mn (space group Im-3m, lower in r²SCAN than its usual form). That is for the growth of the host that favours the solute most, with a chemical potential, counted from the element at 0 K, of −0.69 eV for Al, in equilibrium with solid Cu₁₀Al₃ (structure by analogy). The heat would be 0.15 eV on Cu2 and 0.20 eV on Cu1, in the growth that favours each. So those differences needn't be site preferences. The Mn prefers the site of Al to that of Cu2 by 0.10 eV where the host is grown poorest in Al, and the site of Cu2 to that of Al by 0.03 eV where it is poorest in Cu. At saturation the heat on Al is 0.27 eV, with chemical potentials, counted from the elements at 0 K, of −0.19 eV for Mn and −0.69 eV for Al, in equilibrium with solid Cu₁₀Al₃ (structure by analogy) and solid Mn₂Cu₃Al from the Materials Project. That heat depends on how stable solid Cu₁₀Al₃ really is, for which only a predicted structure was used. The higher the heat at saturation, the less dissolves.", "With the Mn on Al, relaxing moves the nearest atoms: 12 Cu by 0.02 Å outwards on average. The Mn stays on the site, and as nearest neighbours has 12 Cu at 2.57 to 2.60 Å. By the cell's stress and the host's bulk modulus, each atom of Mn would swell the crystal by 1.0 Å³, or 8% of a mean atom's volume. The Mn has a moment of 3.89 μB. A real solute's may fluctuate or be screened, which this calculation can't show, and its size and heat depend on it. The cell has a net moment of 3.90 μB, along the solute's.", "On Cu2 the Mn would change the volume by +3.5 Å³, has a moment of 3.58 μB, and has 8 Cu at 2.57 to 2.61 Å and 4 Al at 2.64 Å. On Cu1 it would change the volume by +3.6 Å³, has a moment of 3.57 μB, and has 8 Cu at 2.56 to 2.64 Å and 4 Al at 2.61 to 2.65 Å.", "No site between the atoms was calculated. Each cell was relaxed again after the Mn had been pushed 0.3 Å off its place, so that no symmetry could hold it. That gained no more than 0.02 eV. A lower form may still have been missed. Zero-point motion and the entropy of vibrations are left out."]}, "run_times": {"this_property": ["Choice of a supercell: 3 s on 16 vCPUs (AMD EPYC).", "r²SCAN single point (8 atoms, 1,728 k-points): 33 s on 4 vCPUs (Intel Xeon 6975P-C).", "r²SCAN single point, 8 runs: from 13 s (8 atoms, 1,728 k-points) to 12 min (64 atoms, 6×6×6 k-mesh, spin-polarised) on 16 vCPUs (AMD EPYC), summing to 35 min.", "r²SCAN relaxation in a fixed cell, 12 runs (64 atoms, 3×3×3 k-mesh): from 64 s (4 steps) to 5.2 min (spin-polarised, 5 steps) on 16 vCPUs (AMD EPYC), summing to 32 min.", "Together these used 18 vCPU-hours.", "Its runs, timed or not, include those on the perfect crystal, but not any shared ones behind its elements' energies and its competing phases."]}}